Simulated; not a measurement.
{"formula": "MgPu2Br6", "space_group": "C2/m", "property": "band gap", "method": {"name": "HSE06, without phonons or spin–orbit coupling", "program": "dft", "known_error": "We have no test on such magnets, and in our tests on four magnetic dioxides of actinides HSE06 missed the measured gap by 0.3 eV on average."}, "notes": ["The least direct gap is taken within one spin.", "Spin–orbit coupling, which is left out, splits the 5f bands of plutonium, and may change this gap markedly.", "HSE06's band edges were sought on its k-mesh, at points where the ground state's bands lie at or near their edges, and where its own levels pointed to a narrower gap. So a place that symmetry doesn't fix is usually taken from those bands, and is only rough.", "HSE06 with spin–orbit coupling isn't set up here for magnets.", "Coordinates of k are in the reciprocal axes of the conventional cell.", "The remaining notes are on the crystal's structure and ground state.", "A partly filled 5f shell has several states in r²SCAN, and a calculation can end in one that is up to 0.1 eV per atom above the lowest, with another gap and another ranking of the magnetic orders. In our tests, r²SCAN put plutonium's dihalides, Pu₂Cl₅ and Pu₂Br₅ 50 to 150 meV per atom below mixtures of the metal and the trihalide. That is doubtful, since a study of the phase diagram of Pu and PuCl₃ found no lower chloride (Los Alamos report LADC-5728).", "r²SCAN puts the filled 5f levels of plutonium too high and the empty ones too low, so the real gap may be much wider than r²SCAN's, as it was by 1.5 to 2 eV in our tests of three dioxides.", "The ground state's two gaps alone don't show whether spin–orbit coupling has inverted the bands.", "r²SCAN+rVV10 can choose the wrong magnetic order, or give one to a crystal that really has none."], "caution": "The crystal's structure or ground state is in some doubt; see the notes after the results.", "structure": {"cell": {"a": 15.332, "b": 3.89, "c": 9.582, "beta": 106.21}, "sites": [["Mg", "2a", 0, 0, 0], ["Pu", "4i", 0.3256, 0, 0.642], ["Br", "4i", 0.0207, 0, 0.2908], ["Br", "4i", 0.3147, 0, 0.3308], ["Br", "4i", 0.375, 0, 0.9712]], "relaxed_in": "r²SCAN+rVV10", "starting_structure": "a calculated one from the Alexandria database"}, "values": {"band_gap_eV": 1.22, "gap_type": "indirect, but nearly direct", "valence_top_at": "near k = (0.67, 0.33, −0.33)", "conduction_bottom_at": "zone-boundary point k = (0.5, 0.5, −0.5)", "least_direct_gap_eV": 1.25, "least_direct_gap_at": "near k = (0.67, 0.33, −0.33)", "band_gap_with_spin_orbit_eV": null}, "ground_state": {"method": "r²SCAN+rVV10", "program": "dft", "energy_above_hull_meV_per_atom": 55, "band_gap_eV": 0.21, "band_gap_with_spin_orbit_eV": 0.13, "magnetic_order": "ferromagnetic", "kind_of_order_is_decided_in_this_method": false}, "notes_on_the_results": {"notes": ["Both edges belong to the majority spin.", "The remaining notes are on the crystal's structure and ground state.", "The ground state's moments on plutonium are the spins alone, without the orbital moments that spin–orbit coupling brings. The real moments on plutonium, and their order, may be quite different, or they may vanish.", "The magnetic order is undecided, since the lowest states are too close to rank with confidence."]}, "run_times": {"this_property": ["HSE06 single point with band energies, 2 runs (9 atoms, 36 k-points, bands at 8 k-points, spin-polarised): 5.8 to 11 min each on 16 vCPUs.", "PBEsol+U single point, 2 runs (9 atoms, 10 k-points, spin-polarised): 13 to 30 s each on 4 vCPUs (Intel Xeon).", "PBEsol+U search for the lowest filling of the orbitals (9 atoms, 10 k-points, spin-polarised, light settings): 31 s on 4 vCPUs (Intel Xeon).", "Together these used 4.6 vCPU-hours."]}}